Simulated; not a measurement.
{"material": "amorphous B₀.₉Ca₀.₁O₁.₄₅ on GaSb", "family": "amorphous insulators on silicon, germanium and other cubic channels", "design": {"channel": "GaSb", "host": "B", "guest": "Ca", "share": 0.1, "nitrogen": 0}, "what": "one periodic stack of amorphous B₀.₉Ca₀.₁O₁.₄₅ and GaSb(001), with two interfaces", "formula": "Ca8Ga48B72O128Sb40", "method": "A stack is periodic, with two abrupt interfaces on GaSb(001), and has no native oxide, interlayer, hydrogen or fixed charge. Both of the channel's faces end in Ga. The insulator has just enough extra anions to take the electrons of the faces' cut bonds. The insulator was melted and quenched between the faces by the learned potential PET-MAD, with every mass set to 25 u, under restraints that keep the channel whole, its back bonds free of anions, the anions apart and the film unpolarised. Then r²SCAN relaxed it for up to about eight steps at one k-point, with the channel's inner planes held, and lined up the two sides by the potentials at their atoms. The insulator's edges are medians over 6 cells of the glass alone, which PET-MAD quenched and r²SCAN relaxed. They are from PBE0 with 1/ε∞ of exact exchange, in one snapshot of PET-MAD's zero-point and 300 K vibrations. The channel's edges are HSE06's at r²SCAN's lattice, with the valence edge raised as spin–orbit coupling raises r²SCAN's. The code is our DFT code, but for the channel's lattice and spin–orbit shift and the glass's ε∞, which are VASP's.", "check_against_measurements": {"summary": "This method failed its check, against internal photoemission from one group on 12 channels and photoemission from seven groups on silicon. Between channels, a change in the insulator's conduction edge over the channel's valence edge was 0.68 eV off (root mean square), where 0.5 was allowed and predicting no change gives 0.70. A change of insulator was 0.69 eV off for electrons, against 0.64, and 0.87 for holes, against 0.92. Without silica, both were about twice as far off as predicting no change. Against internal photoemission, the conduction edges of insulators other than silica lay 0.5 eV too low on silicon, on average, and 0.5 eV too high on germanium. Barriers for holes were 0.7 eV too high on average, and Al₂O₃'s and HfO₂'s on silicon 0.9 to 2.3 eV too high. Nine of the alloy channels weren't compared, SiGe among them. The channel's gap, which the barrier for electrons subtracts, is unchecked, as are the density, the permittivity and the bonds.", "properties": {}}, "caveats": ["The potential feels no long-range field, and it sets where the ions near the interface end up, and so the interface's dipole. Melting eight pairs again in r²SCAN moved their mean barriers by up to 0.7 eV, and the standard errors leave that out.", "A stack has a gap if r²SCAN gives it over 0.3 eV at its one k-point. The others are averaged in, and the mean is unsound if they are the majority.", "By our own rule, a cell is partly crystallised if its cations' strongest Bragg peak is over half a perfect crystal's. Glassy ones have 0.15 to 0.4 of it, and some lie between.", "The hybrid's gaps of these glasses can miss those of real films by about 2 eV either way. Silica's is 9.9 eV against a measured 8.9 (Afanas'ev and Stesmans, 2000)."], "this_stack": {"electron_barrier_ev": 3.631, "hole_barrier_ev": 5.325, "r2scan_gap_at_one_k_point_ev": 1.226}, "mean_of_all_stacks": {"electron_barrier_ev": 3.424, "hole_barrier_ev": 5.532, "percent_with_a_gap": 90.0}, "partly_crystallised": false, "strongest_bragg_peak_of_the_cations": 0.117, "mean_atom_of_the_channel_faces": {"bonds_to_insulator_anions": 1.938, "bonds_to_insulator_cations": 0.0, "bonds_along_the_face": 0.0, "share_with_under_four_bonds": 0.062}, "largest_force_left_ev_angstrom": 0.192, "quench_ps": 13.8, "structure_from_learned_potential": {"lattice_angstrom": [[12.272, 0.0, 0.0], [0.0, 12.272, 0.0], [0.0, 0.0, 38.631]], "sites_fractional": [["Ga", 0.0267, 0.0187, 0.3969], ["Ga", 0.2785, 0.2786, 0.3949], ["Ga", 0.0095, 0.5195, 0.3975], ["Ga", 0.2745, 0.8007, 0.4027], ["Ga", 0.4763, 0.9828, 0.3966], ["Ga", 0.7597, 0.2624, 0.3884], ["Ga", 0.4862, 0.4833, 0.396], ["Ga", 0.744, 0.7643, 0.3923], ["Sb", 0.1261, 0.3814, 0.3592], ["Sb", 0.3749, 0.1272, 0.3567], ["Sb", 0.128, 0.8762, 0.3564], ["Sb", 0.3701, 0.636, 0.3631], ["Sb", 0.6264, 0.3834, 0.3535], ["Sb", 0.8832, 0.1232, 0.3562], ["Sb", 0.6199, 0.8862, 0.3544], ["Sb", 0.8719, 0.6279, 0.3577], ["Ga", 0.0062, 0.2546, 0.3179], ["Ga", 0.2504, 0.0032, 0.3174], ["Ga", 0.9991, 0.7501, 0.3182], ["Ga", 0.2533, 0.5052, 0.3198], ["Ga", 0.5, 0.248, 0.3172], ["Ga", 0.7519, 0.0025, 0.3166], ["Ga", 0.4989, 0.7476, 0.3191], ["Ga", 0.7552, 0.5066, 0.3161], ["Sb", 0.125, 0.125, 0.278], ["Sb", 0.375, 0.375, 0.278], ["Sb", 0.125, 0.625, 0.278], ["Sb", 0.375, 0.875, 0.278], ["Sb", 0.625, 0.125, 0.278], ["Sb", 0.875, 0.375, 0.278], ["Sb", 0.625, 0.625, 0.278], ["Sb", 0.875, 0.875, 0.278], ["Ga", 0.0, 0.0, 0.2383], ["Ga", 0.25, 0.25, 0.2383], ["Ga", 0.0, 0.5, 0.2383], ["Ga", 0.25, 0.75, 0.2383], ["Ga", 0.5, 0.0, 0.2383], ["Ga", 0.75, 0.25, 0.2383], ["Ga", 0.5, 0.5, 0.2383], ["Ga", 0.75, 0.75, 0.2383], ["Sb", 0.125, 0.375, 0.1985], ["Sb", 0.375, 0.125, 0.1985], ["Sb", 0.125, 0.875, 0.1985], ["Sb", 0.375, 0.625, 0.1985], ["Sb", 0.625, 0.375, 0.1985], ["Sb", 0.875, 0.125, 0.1985], ["Sb", 0.625, 0.875, 0.1985], ["Sb", 0.875, 0.625, 0.1985], ["Ga", 0.0, 0.25, 0.1588], ["Ga", 0.25, 0.0, 0.1588], ["Ga", 0.0, 0.75, 0.1588], ["Ga", 0.25, 0.5, 0.1588], ["Ga", 0.5, 0.25, 0.1588], ["Ga", 0.75, 0.0, 0.1588], ["Ga", 0.5, 0.75, 0.1588], ["Ga", 0.75, 0.5, 0.1588], ["Sb", 0.125, 0.125, 0.1191], ["Sb", 0.375, 0.375, 0.1191], ["Sb", 0.125, 0.625, 0.1191], ["Sb", 0.375, 0.875, 0.1191], ["Sb", 0.625, 0.125, 0.1191], ["Sb", 0.875, 0.375, 0.1191], ["Sb", 0.625, 0.625, 0.1191], ["Sb", 0.875, 0.875, 0.1191], ["Ga", 0.9966, 0.0016, 0.0793], ["Ga", 0.2551, 0.2459, 0.0808], ["Ga", 0.0038, 0.498, 0.0807], ["Ga", 0.2497, 0.7521, 0.0791], ["Ga", 0.508, 0.9879, 0.0788], ["Ga", 0.7472, 0.2512, 0.0796], ["Ga", 0.503, 0.4966, 0.0781], ["Ga", 0.7482, 0.7518, 0.0795], ["Sb", 0.138, 0.3796, 0.0426], ["Sb", 0.3805, 0.1186, 0.0439], ["Sb", 0.1198, 0.8765, 0.0417], ["Sb", 0.3796, 0.6271, 0.0405], ["Sb", 0.6279, 0.3677, 0.0368], ["Sb", 0.8663, 0.1252, 0.0391], ["Sb", 0.6254, 0.8608, 0.0352], ["Sb", 0.8814, 0.6281, 0.0439], ["Ga", 0.987, 0.276, 0.0094], ["Ga", 0.2501, 0.9992, 0.005], ["Ga", 0.9869, 0.7652, 0.0018], ["Ga", 0.265, 0.5012, 0.0003], ["Ga", 0.5183, 0.214, 0.0005], ["Ga", 0.7281, 0.0129, 0.9979], ["Ga", 0.5135, 0.703, 0.9925], ["Ga", 0.7833, 0.4851, 0.0054], ["B", 0.8902, 0.3111, 0.741], ["O", 0.0013, 0.6006, 0.7031], ["O", 0.8724, 0.7469, 0.8003], ["O", 0.4286, 0.2373, 0.9634], ["B", 0.8525, 0.936, 0.7514], ["O", 0.886, 0.8691, 0.9905], ["B", 0.7863, 0.8106, 0.7971], ["B", 0.2877, 0.0638, 0.4898], ["O", 0.7383, 0.5291, 0.9631], ["O", 0.3908, 0.8788, 0.4138], ["O", 0.0438, 0.0689, 0.8532], ["B", 0.9169, 0.4441, 0.5783], ["B", 0.0063, 0.9117, 0.7133], ["O", 0.3291, 0.9773, 0.5075], ["B", 0.9009, 0.8071, 0.4446], ["O", 0.7945, 0.5305, 0.7235], ["B", 0.3959, 0.6617, 0.8719], ["O", 0.0883, 0.8524, 0.6995], ["O", 0.5536, 0.5889, 0.9657], ["O", 0.0006, 0.3475, 0.8116], ["O", 0.9129, 0.5523, 0.5685], ["O", 0.7355, 0.3094, 0.948], ["O", 0.6008, 0.4383, 0.9295], ["O", 0.5444, 0.2318, 0.4221], ["O", 0.3616, 0.7699, 0.8647], ["B", 0.7793, 0.228, 0.7891], ["O", 0.6701, 0.0558, 0.5344], ["B", 0.5822, 0.1419, 0.4398], ["O", 0.8156, 0.8475, 0.426], ["B", 0.6052, 0.2614, 0.8653], ["O", 0.9894, 0.0157, 0.7014], ["O", 0.0212, 0.1667, 0.4827], ["B", 0.1339, 0.0036, 0.5816], ["B", 0.868, 0.9051, 0.9575], ["O", 0.8136, 0.1405, 0.5691], ["B", 0.7342, 0.5798, 0.4962], ["O", 0.8831, 0.1921, 0.9359], ["O", 0.8832, 0.0143, 0.6363], ["O", 0.8809, 0.3621, 0.7098], ["B", 0.8545, 0.5041, 0.8711], ["O", 0.8391, 0.4825, 0.6648], ["O", 0.0508, 0.6069, 0.7917], ["B", 0.0843, 0.5935, 0.9644], ["O", 0.0178, 0.6802, 0.9654], ["O", 0.3634, 0.4088, 0.9812], ["B", 0.0368, 0.3562, 0.778], ["O", 0.3804, 0.3498, 0.6302], ["B", 0.4168, 0.8428, 0.5843], ["B", 0.4363, 0.3647, 0.6557], ["B", 0.2028, 0.121, 0.4373], ["B", 0.5781, 0.4924, 0.5822], ["O", 0.8006, 0.1905, 0.6286], ["B", 0.7104, 0.2632, 0.4589], ["B", 0.7787, 0.0841, 0.5396], ["O", 0.1903, 0.5949, 0.9735], ["O", 0.7861, 0.2763, 0.4338], ["O", 0.7846, 0.9811, 0.9546], ["O", 0.1108, 0.6173, 0.4124], ["O", 0.0265, 0.8776, 0.8737], ["B", 0.5736, 0.5671, 0.639], ["B", 0.1192, 0.5236, 0.7937], ["O", 0.4584, 0.9864, 0.9782], ["O", 0.171, 0.6056, 0.6725], ["B", 0.6175, 0.3029, 0.5645], ["B", 0.8616, 0.727, 0.4975], ["O", 0.1489, 0.0515, 0.5519], ["B", 0.5339, 0.6794, 0.591], ["O", 0.6846, 0.8686, 0.8892], ["O", 0.0288, 0.8906, 0.6425], ["O", 0.8457, 0.1321, 0.6836], ["O", 0.7862, 0.9062, 0.7772], ["O", 0.4953, 0.3778, 0.6839], ["O", 0.093, 0.3526, 0.5202], ["B", 0.4019, 0.9875, 0.5339], ["O", 0.2043, 0.514, 0.8172], ["O", 0.6666, 0.1583, 0.4641], ["O", 0.7911, 0.6606, 0.4793], ["O", 0.7641, 0.4559, 0.8741], ["O", 0.0319, 0.0292, 0.5987], ["O", 0.7978, 0.2835, 0.759], ["O", 0.6834, 0.1708, 0.7913], ["B", 0.9957, 0.1881, 0.9351], ["B", 0.406, 0.8876, 0.9726], ["O", 0.4853, 0.6444, 0.7685], ["B", 0.4735, 0.3182, 0.4372], ["B", 0.7471, 0.7865, 0.8789], ["O", 0.28, 0.6973, 0.7195], ["O", 0.9359, 0.3648, 0.5535], ["O", 0.053, 0.2203, 0.9645], ["Ca", 0.9321, 0.6576, 0.7515], ["O", 0.1368, 0.1112, 0.4091], ["B", 0.7672, 0.2017, 0.5954], ["B", 0.248, 0.5937, 0.8369], ["B", 0.9401, 0.2731, 0.8286], ["O", 0.8869, 0.986, 0.8805], ["O", 0.6988, 0.6917, 0.8643], ["B", 0.0912, 0.7146, 0.4277], ["O", 0.4288, 0.2867, 0.4678], ["O", 0.6842, 0.7902, 0.811], ["O", 0.9298, 0.8711, 0.9307], ["O", 0.8582, 0.7835, 0.8802], ["O", 0.5753, 0.2249, 0.5437], ["O", 0.6334, 0.7042, 0.4223], ["B", 0.5629, 0.4627, 0.6938], ["O", 0.7649, 0.552, 0.529], ["Ca", 0.5835, 0.506, 0.8689], ["B", 0.3216, 0.2608, 0.4773], ["O", 0.2361, 0.2808, 0.9608], ["O", 0.9047, 0.4157, 0.6115], ["B", 0.9838, 0.9781, 0.626], ["O", 0.8937, 0.699, 0.53], ["B", 0.5386, 0.0333, 0.9579], ["B", 0.5746, 0.1156, 0.5382], ["O", 0.5435, 0.4278, 0.441], ["O", 0.1739, 0.7814, 0.4367], ["B", 0.6542, 0.3408, 0.9251], ["B", 0.2571, 0.8724, 0.6212], ["O", 0.2169, 0.8514, 0.6542], ["O", 0.5068, 0.9221, 0.7606], ["O", 0.2033, 0.933, 0.598], ["B", 0.1724, 0.1932, 0.9657], ["B", 0.9852, 0.4327, 0.4624], ["Ca", 0.7185, 0.0508, 0.9019], ["B", 0.5444, 0.973, 0.7853], ["B", 0.3457, 0.3088, 0.968], ["O", 0.6085, 0.1041, 0.9784], ["B", 0.8456, 0.1118, 0.6485], ["B", 0.919, 0.8718, 0.8945], ["O", 0.2588, 0.2192, 0.4388], ["O", 0.2037, 0.6983, 0.8376], ["O", 0.0401, 0.4955, 0.9521], ["O", 0.3424, 0.5759, 0.8553], ["O", 0.8966, 0.8191, 0.4809], ["B", 0.987, 0.3851, 0.5221], ["B", 0.6909, 0.5243, 0.7374], ["O", 0.3111, 0.1677, 0.4981], ["B", 0.9872, 0.0948, 0.4629], ["O", 0.8484, 0.2224, 0.8168], ["O", 0.054, 0.154, 0.9079], ["O", 0.9319, 0.4693, 0.4345], ["B", 0.9228, 0.4738, 0.6416], ["B", 0.625, 0.7617, 0.4501], ["O", 0.2577, 0.3513, 0.4875], ["O", 0.6151, 0.453, 0.7243], ["B", 0.8407, 0.4596, 0.6992], ["B", 0.1127, 0.8675, 0.6645], ["O", 0.3048, 0.8405, 0.8094], ["B", 0.9909, 0.9806, 0.8667], ["O", 0.5534, 0.0103, 0.9251], ["B", 0.0574, 0.575, 0.6758], ["O", 0.4647, 0.8012, 0.9595], ["O", 0.5829, 0.4074, 0.56], ["B", 0.0233, 0.1588, 0.8733], ["O", 0.0224, 0.519, 0.6465], ["B", 0.8392, 0.2953, 0.9374], ["Ca", 0.7355, 0.9728, 0.4762], ["O", 0.6467, 0.5386, 0.4789], ["O", 0.6367, 0.1553, 0.8523], ["O", 0.3561, 0.8266, 0.6138], ["B", 0.1511, 0.3669, 0.4892], ["O", 0.6937, 0.2813, 0.5893], ["O", 0.9116, 0.3986, 0.9891], ["O", 0.3018, 0.879, 0.9819], ["O", 0.561, 0.0373, 0.4325], ["O", 0.4837, 0.6483, 0.8911], ["O", 0.952, 0.0231, 0.4411], ["O", 0.4808, 0.0651, 0.5318], ["O", 0.5493, 0.6677, 0.6261], ["O", 0.8319, 0.0342, 0.7359], ["O", 0.5944, 0.4807, 0.6174], ["O", 0.1084, 0.4351, 0.7705], ["O", 0.9435, 0.5519, 0.8663], ["O", 0.9824, 0.7501, 0.4295], ["B", 0.6319, 0.5219, 0.954], ["O", 0.4001, 0.3618, 0.4091], ["B", 0.6624, 0.7005, 0.8312], ["O", 0.5972, 0.619, 0.8191], ["O", 0.5016, 0.7746, 0.5768], ["Ca", 0.0017, 0.7049, 0.8411], ["B", 0.6339, 0.1233, 0.8186], ["B", 0.2253, 0.6536, 0.6967], ["O", 0.5754, 0.027, 0.8123], ["O", 0.6738, 0.5877, 0.7651], ["O", 0.6341, 0.2626, 0.9008], ["B", 0.5768, 0.6171, 0.7824], ["O", 0.2213, 0.0417, 0.461], ["O", 0.0935, 0.4036, 0.4607], ["O", 0.3938, 0.9242, 0.5623], ["O", 0.5541, 0.5936, 0.5691], ["Ca", 0.5109, 0.8317, 0.9021], ["O", 0.8518, 0.0531, 0.5164], ["B", 0.8893, 0.0628, 0.7069], ["B", 0.2886, 0.7792, 0.8362], ["O", 0.6219, 0.8244, 0.4753], ["O", 0.9367, 0.8687, 0.7384], ["Ca", 0.379, 0.782, 0.7609], ["B", 0.9541, 0.4318, 0.9561], ["B", 0.8567, 0.6006, 0.5428], ["O", 0.6743, 0.3476, 0.4787], ["O", 0.5609, 0.3384, 0.8477], ["O", 0.9741, 0.2493, 0.8618], ["O", 0.1926, 0.0907, 0.9727], ["Ca", 0.0037, 0.1453, 0.5429], ["O", 0.9092, 0.3787, 0.9286], ["O", 0.9929, 0.2891, 0.7529], ["B", 0.6218, 0.4385, 0.467], ["O", 0.5763, 0.5536, 0.674], ["O", 0.9322, 0.4267, 0.4944]]}, "structure_after_r2scan": {"lattice_angstrom": [[12.272, 0.0, 0.0], [0.0, 12.272, 0.0], [0.0, 0.0, 38.631]], "sites_fractional": [["Ga", 0.0187, 0.0189, 0.3944], ["Ga", 0.2771, 0.2761, 0.3924], ["Ga", 0.0129, 0.5178, 0.3977], ["Ga", 0.2776, 0.8004, 0.4034], ["Ga", 0.4789, 0.9797, 0.3959], ["Ga", 0.7608, 0.2647, 0.3869], ["Ga", 0.4838, 0.4824, 0.3944], ["Ga", 0.7446, 0.7566, 0.3919], ["Sb", 0.1258, 0.3814, 0.3588], ["Sb", 0.376, 0.1238, 0.3566], ["Sb", 0.1294, 0.8763, 0.3573], ["Sb", 0.3696, 0.6367, 0.3635], ["Sb", 0.6246, 0.3838, 0.353], ["Sb", 0.8796, 0.124, 0.3546], ["Sb", 0.6213, 0.8812, 0.3546], ["Sb", 0.8743, 0.6249, 0.3579], ["Ga", 0.0065, 0.2554, 0.3172], ["Ga", 0.2492, 0.0024, 0.3171], ["Ga", 0.0005, 0.7512, 0.3183], ["Ga", 0.2533, 0.5063, 0.3195], ["Ga", 0.4991, 0.2464, 0.3168], ["Ga", 0.7491, 0.0005, 0.316], ["Ga", 0.4975, 0.7454, 0.3186], ["Ga", 0.7555, 0.5063, 0.3158], ["Sb", 0.125, 0.125, 0.278], ["Sb", 0.375, 0.375, 0.278], ["Sb", 0.125, 0.625, 0.278], ["Sb", 0.375, 0.875, 0.278], ["Sb", 0.625, 0.125, 0.278], ["Sb", 0.875, 0.375, 0.278], ["Sb", 0.625, 0.625, 0.278], ["Sb", 0.875, 0.875, 0.278], ["Ga", 0.0, 0.0, 0.2383], ["Ga", 0.25, 0.25, 0.2383], ["Ga", 0.0, 0.5, 0.2383], ["Ga", 0.25, 0.75, 0.2383], ["Ga", 0.5, 0.0, 0.2383], ["Ga", 0.75, 0.25, 0.2383], ["Ga", 0.5, 0.5, 0.2383], ["Ga", 0.75, 0.75, 0.2383], ["Sb", 0.125, 0.375, 0.1985], ["Sb", 0.375, 0.125, 0.1985], ["Sb", 0.125, 0.875, 0.1985], ["Sb", 0.375, 0.625, 0.1985], ["Sb", 0.625, 0.375, 0.1985], ["Sb", 0.875, 0.125, 0.1985], ["Sb", 0.625, 0.875, 0.1985], ["Sb", 0.875, 0.625, 0.1985], ["Ga", 0.0, 0.25, 0.1588], ["Ga", 0.25, 0.0, 0.1588], ["Ga", 0.0, 0.75, 0.1588], ["Ga", 0.25, 0.5, 0.1588], ["Ga", 0.5, 0.25, 0.1588], ["Ga", 0.75, 0.0, 0.1588], ["Ga", 0.5, 0.75, 0.1588], ["Ga", 0.75, 0.5, 0.1588], ["Sb", 0.125, 0.125, 0.1191], ["Sb", 0.375, 0.375, 0.1191], ["Sb", 0.125, 0.625, 0.1191], ["Sb", 0.375, 0.875, 0.1191], ["Sb", 0.625, 0.125, 0.1191], ["Sb", 0.875, 0.375, 0.1191], ["Sb", 0.625, 0.625, 0.1191], ["Sb", 0.875, 0.875, 0.1191], ["Ga", 0.994, 0.003, 0.0801], ["Ga", 0.2544, 0.2474, 0.081], ["Ga", 0.0017, 0.5008, 0.0806], ["Ga", 0.2486, 0.7529, 0.079], ["Ga", 0.5073, 0.9885, 0.0788], ["Ga", 0.7475, 0.2503, 0.0798], ["Ga", 0.4987, 0.4998, 0.0781], ["Ga", 0.7499, 0.7512, 0.0787], ["Sb", 0.1355, 0.3804, 0.0427], ["Sb", 0.3801, 0.1203, 0.0439], ["Sb", 0.1146, 0.8764, 0.0427], ["Sb", 0.3748, 0.6272, 0.0388], ["Sb", 0.6219, 0.3655, 0.0381], ["Sb", 0.8628, 0.1212, 0.0385], ["Sb", 0.6231, 0.8595, 0.0344], ["Sb", 0.8821, 0.6289, 0.0416], ["Ga", 0.9843, 0.2727, 0.011], ["Ga", 0.2477, 0.9981, 0.0077], ["Ga", 0.9883, 0.767, 0.0], ["Ga", 0.264, 0.4931, 0.9997], ["Ga", 0.5184, 0.2138, 0.0004], ["Ga", 0.7258, 0.0103, 0.9966], ["Ga", 0.5083, 0.7062, 0.9911], ["Ga", 0.7732, 0.4818, 0.0079], ["B", 0.8716, 0.334, 0.7439], ["O", 0.9661, 0.5653, 0.7014], ["O", 0.8579, 0.77, 0.7957], ["O", 0.4339, 0.2347, 0.9618], ["B", 0.8285, 0.9521, 0.7455], ["O", 0.8856, 0.8678, 0.9874], ["B", 0.7697, 0.8314, 0.7923], ["B", 0.283, 0.0436, 0.4821], ["O", 0.7316, 0.5299, 0.9654], ["O", 0.3888, 0.8845, 0.4159], ["O", 0.0361, 0.0831, 0.8529], ["B", 0.8913, 0.4381, 0.5792], ["B", 0.9617, 0.9002, 0.7027], ["O", 0.3043, 0.9525, 0.5012], ["B", 0.9044, 0.7951, 0.444], ["O", 0.7869, 0.5743, 0.7199], ["B", 0.3881, 0.678, 0.8665], ["O", 0.0242, 0.8219, 0.6878], ["O", 0.5492, 0.597, 0.9619], ["O", 0.9857, 0.3518, 0.8153], ["O", 0.8855, 0.5478, 0.5724], ["O", 0.7324, 0.3155, 0.9459], ["O", 0.6015, 0.447, 0.9266], ["O", 0.5277, 0.2276, 0.4237], ["O", 0.3559, 0.7865, 0.8588], ["B", 0.7539, 0.2503, 0.7893], ["O", 0.6541, 0.0458, 0.5276], ["B", 0.5773, 0.1423, 0.4397], ["O", 0.8139, 0.8347, 0.4276], ["B", 0.5962, 0.2732, 0.8636], ["O", 0.9591, 0.0036, 0.6898], ["O", 0.0025, 0.1686, 0.4791], ["B", 0.0923, 0.9847, 0.5747], ["B", 0.864, 0.9045, 0.9548], ["O", 0.7907, 0.136, 0.5632], ["B", 0.7178, 0.5778, 0.4976], ["O", 0.8846, 0.2029, 0.9372], ["O", 0.84, 0.0127, 0.6286], ["O", 0.8735, 0.3985, 0.7163], ["B", 0.8528, 0.5217, 0.8668], ["O", 0.8247, 0.4843, 0.6647], ["O", 0.0395, 0.6264, 0.7871], ["B", 0.0937, 0.5989, 0.9643], ["O", 0.0612, 0.7038, 0.9651], ["O", 0.3679, 0.3981, 0.985], ["B", 0.0149, 0.3624, 0.7811], ["O", 0.4213, 0.2751, 0.6296], ["B", 0.3552, 0.8097, 0.5746], ["B", 0.4886, 0.3169, 0.6487], ["B", 0.1899, 0.1219, 0.4341], ["B", 0.5211, 0.4593, 0.5701], ["O", 0.7553, 0.1874, 0.6217], ["B", 0.7053, 0.2666, 0.4579], ["B", 0.7603, 0.078, 0.5334], ["O", 0.1983, 0.5655, 0.9648], ["O", 0.7797, 0.2802, 0.4327], ["O", 0.7806, 0.9808, 0.9526], ["O", 0.1166, 0.6129, 0.4124], ["O", 0.0175, 0.8889, 0.8703], ["B", 0.5475, 0.551, 0.6242], ["B", 0.1003, 0.5379, 0.7923], ["O", 0.447, 0.997, 0.9749], ["O", 0.1424, 0.5913, 0.6771], ["B", 0.5607, 0.2673, 0.5567], ["B", 0.8576, 0.7136, 0.4974], ["O", 0.1201, 0.0425, 0.548], ["B", 0.4729, 0.6462, 0.5764], ["O", 0.6727, 0.8807, 0.8839], ["O", 0.9661, 0.8687, 0.6315], ["O", 0.8304, 0.1402, 0.6748], ["O", 0.7687, 0.9302, 0.7736], ["O", 0.5545, 0.3574, 0.672], ["O", 0.071, 0.3327, 0.5227], ["B", 0.3733, 0.9534, 0.5286], ["O", 0.1848, 0.5298, 0.816], ["O", 0.6618, 0.1623, 0.4635], ["O", 0.7821, 0.6507, 0.4801], ["O", 0.763, 0.473, 0.8701], ["O", 0.9941, 0.0193, 0.5927], ["O", 0.7748, 0.3077, 0.76], ["O", 0.6597, 0.1894, 0.7896], ["B", 0.997, 0.1989, 0.9357], ["B", 0.4047, 0.8928, 0.9734], ["O", 0.4596, 0.6639, 0.7651], ["B", 0.462, 0.3208, 0.4366], ["B", 0.7356, 0.8002, 0.8729], ["O", 0.2423, 0.7246, 0.7151], ["O", 0.913, 0.364, 0.5534], ["O", 0.0555, 0.2227, 0.9653], ["Ca", 0.9193, 0.6795, 0.7487], ["O", 0.1207, 0.1211, 0.407], ["B", 0.7299, 0.1921, 0.5874], ["B", 0.2355, 0.6118, 0.8333], ["B", 0.9147, 0.2831, 0.831], ["O", 0.8801, 0.9982, 0.8801], ["O", 0.6882, 0.7055, 0.8575], ["B", 0.096, 0.7111, 0.4269], ["O", 0.4093, 0.3038, 0.4672], ["O", 0.6679, 0.8061, 0.8051], ["O", 0.9212, 0.869, 0.9269], ["O", 0.8467, 0.7975, 0.8744], ["O", 0.5152, 0.1792, 0.5411], ["O", 0.6296, 0.6952, 0.4206], ["B", 0.5848, 0.4628, 0.6807], ["O", 0.7424, 0.5528, 0.5313], ["Ca", 0.5813, 0.5222, 0.8666], ["B", 0.3152, 0.2418, 0.4737], ["O", 0.2401, 0.276, 0.9609], ["O", 0.8805, 0.4017, 0.6119], ["B", 0.9355, 0.9671, 0.6173], ["O", 0.8829, 0.6888, 0.5311], ["B", 0.5331, 0.0394, 0.9564], ["B", 0.5465, 0.0763, 0.5327], ["O", 0.5374, 0.4264, 0.4399], ["O", 0.1781, 0.7766, 0.4374], ["B", 0.6537, 0.3489, 0.9228], ["B", 0.1942, 0.829, 0.61], ["O", 0.1492, 0.804, 0.6423], ["O", 0.4901, 0.9393, 0.755], ["O", 0.1429, 0.8935, 0.5876], ["B", 0.1739, 0.1909, 0.9666], ["B", 0.9884, 0.4362, 0.4645], ["Ca", 0.7109, 0.0604, 0.9014], ["B", 0.5234, 0.9907, 0.7803], ["B", 0.3495, 0.3029, 0.9686], ["O", 0.6067, 0.1029, 0.9776], ["B", 0.8116, 0.1138, 0.6406], ["B", 0.9093, 0.8809, 0.8912], ["O", 0.2545, 0.2152, 0.4369], ["O", 0.1949, 0.7177, 0.8324], ["O", 0.0119, 0.5192, 0.964], ["O", 0.3309, 0.5931, 0.8506], ["O", 0.9055, 0.7974, 0.4804], ["B", 0.9726, 0.3841, 0.5236], ["B", 0.681, 0.555, 0.7298], ["O", 0.3391, 0.1361, 0.4875], ["B", 0.9708, 0.0937, 0.46], ["O", 0.8184, 0.2451, 0.8182], ["O", 0.0518, 0.1697, 0.907], ["O", 0.939, 0.4753, 0.4365], ["B", 0.9025, 0.4586, 0.6417], ["B", 0.6191, 0.7526, 0.4482], ["O", 0.2355, 0.2979, 0.4943], ["O", 0.6182, 0.479, 0.7134], ["B", 0.8574, 0.5007, 0.7001], ["B", 0.0477, 0.8334, 0.6523], ["O", 0.2934, 0.8619, 0.8046], ["B", 0.9834, 0.9937, 0.8655], ["O", 0.5496, 0.0169, 0.9235], ["B", 0.0369, 0.5465, 0.6756], ["O", 0.4653, 0.8101, 0.9586], ["O", 0.5173, 0.3679, 0.5507], ["B", 0.0106, 0.1706, 0.8738], ["O", 0.0114, 0.4878, 0.647], ["B", 0.8391, 0.3052, 0.938], ["Ca", 0.7242, 0.9697, 0.4687], ["O", 0.6286, 0.538, 0.4809], ["O", 0.6117, 0.1644, 0.85], ["O", 0.2924, 0.7817, 0.6031], ["B", 0.137, 0.3392, 0.4924], ["O", 0.6479, 0.2592, 0.5785], ["O", 0.8978, 0.3884, 0.9914], ["O", 0.3079, 0.8752, 0.988], ["O", 0.5673, 0.0357, 0.4315], ["O", 0.4749, 0.6635, 0.886], ["O", 0.9386, 0.0199, 0.4387], ["O", 0.4752, 0.9963, 0.5269], ["O", 0.509, 0.6459, 0.6103], ["O", 0.8177, 0.0498, 0.7288], ["O", 0.5589, 0.4595, 0.604], ["O", 0.0814, 0.4446, 0.7721], ["O", 0.9415, 0.5698, 0.8616], ["O", 0.9876, 0.7494, 0.4266], ["B", 0.6285, 0.5272, 0.953], ["O", 0.3946, 0.363, 0.4071], ["B", 0.647, 0.7151, 0.825], ["O", 0.5805, 0.6343, 0.8133], ["O", 0.43, 0.7373, 0.5623], ["Ca", 0.9921, 0.7253, 0.837], ["B", 0.6095, 0.1383, 0.8161], ["B", 0.1918, 0.662, 0.6961], ["O", 0.5497, 0.0437, 0.8079], ["O", 0.6482, 0.611, 0.7579], ["O", 0.6344, 0.2712, 0.898], ["B", 0.5543, 0.6356, 0.7768], ["O", 0.2028, 0.0374, 0.4566], ["O", 0.0918, 0.3921, 0.4643], ["O", 0.3417, 0.9063, 0.5591], ["O", 0.4822, 0.5546, 0.5564], ["Ca", 0.501, 0.8447, 0.9008], ["O", 0.8369, 0.0486, 0.5112], ["B", 0.8698, 0.0676, 0.6979], ["B", 0.2809, 0.798, 0.8312], ["O", 0.6157, 0.8174, 0.473], ["O", 0.8984, 0.8725, 0.731], ["Ca", 0.3595, 0.8032, 0.7555], ["B", 0.9421, 0.4391, 0.9612], ["B", 0.8372, 0.5965, 0.5448], ["O", 0.6691, 0.3504, 0.4781], ["O", 0.5558, 0.3544, 0.8468], ["O", 0.9435, 0.2512, 0.8639], ["O", 0.1898, 0.088, 0.9744], ["Ca", 0.983, 0.1465, 0.5381], ["O", 0.9081, 0.3919, 0.931], ["O", 0.9685, 0.293, 0.7572], ["B", 0.6114, 0.4387, 0.4667], ["O", 0.5716, 0.5486, 0.6586], ["O", 0.9321, 0.441, 0.4964]]}, "definitions": "The barrier for holes is the channel's valence edge less the insulator's, and that for electrons is the insulator's conduction edge less the channel's. By our own rule, the glass's valence edge passes over one filled level for every 20 anions, which in oxides usually puts it 0.2 to 0.7 eV under the highest, and with nitrogen can put it further. Its conduction edge passes over up to as many empty levels that are spread over fewer than ten atoms.", "run_times": ["r²SCAN and HSE06 on the channel's crystal in our DFT code (8 atoms): 64 s on 16 vCPUs (AMD EPYC).", "melt, quench and vibrations of the glass with PET-MAD, 6 runs (130 atoms): 1,151 to 3,018 s each on 4 vCPUs (AMD EPYC, Intel Xeon).", "r²SCAN relaxation of the glass in our DFT code, 6 runs (130 atoms): 598 to 2,719 s each on 16 vCPUs (AMD EPYC, Intel Xeon).", "levels of the glass in our DFT code, once with HSE06 and twice with dielectric-dependent PBE0, 6 runs (130 atoms): 242 to 724 s each on 16 vCPUs (AMD EPYC, Intel Xeon).", "melt and quench of the insulator on the channel with PET-MAD, 10 runs (296 atoms): 656 to 1,922 s each on 16 vCPUs (AMD EPYC, Intel Xeon).", "r²SCAN relaxation of the stack in our DFT code, 10 runs (296 atoms): 327 to 1,690 s each on 16 vCPUs (AMD EPYC, Intel Xeon)."]}